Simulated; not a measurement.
{"case": "Ga in place of Ge at the interface of NiGe(212) on Ge(001)", "method": "The results below are calculated by density functional theory, and not measured. Each follows the name of its functional. The learned potential PET-MAD relaxed 280 starting structures. From its lowest and displacements of the best, r²SCAN in our DFT code (PAW, 500 eV, Gaussian smearing of 0.1 eV) relaxed 25 to 0.02 eV/Å on a shifted 3×3 k-mesh, and gave the listed sites' values on 6×5. The slab has a dipole correction. Its two ends are held, at the distance that PET-MAD's relaxation or else the clean cell gave, unless r²SCAN's stress across it was over 0.3 GPa and so reset that. HSE06, also in our DFT code, ran on the whole cell at r²SCAN's structures. Its value is its difference from r²SCAN on 2×2, added to r²SCAN's. Taking that on 2×2 with another shift instead moves the energies and shifts that are given by up to 0.02 eV. For 3 of HSE06's sites our DFT code warned that a state with a gap or unpaired electrons might lie lower, which wasn't pursued. Band edges are the bulk crystal's in the same functional, placed in the cell by the potential at its atoms. For the lower density, only each region's lowest site, and any undistorted rival of a distorted one, were relaxed again by r²SCAN in a wider cell, with spin where they had it and values on 2×4. The meshes leave a change of under about 0.03 eV between the densities unresolved. A site has spin only where a moment is given. Nothing has spin–orbit coupling.", "check_against_measurements": "This method failed its check against measurements: r²SCAN missed 14 segregation and partition energies at silicides and germanides by 0.46 eV (root mean square), against 0.28 eV for guessing zero, though nearly all of those rest on one study each and about half weren't at equilibrium. Its shifts at the lowest site missed 22 measured changes in the effective barrier, mostly at unknown densities of dopant, by 0.26 eV, against 0.29 eV for guessing no change, and had the right sign for only 11 of the 15 that were 0.1 eV or more. No measurement tested the segregation energy from the semiconductor's interior, which site is lowest, the barriers themselves, or any value in HSE06 or at the lower density.", "numerical_checks": "In 24 cases at contacts, r²SCAN single points in VASP came within 0.08 eV of our DFT code's for one segregation energy each and any shift, and a finer k-mesh moved those by up to 0.04 eV. A longer search found no lower site for that energy but for a form of Se in Si that only a dense sheet can take. A slab thinner by a fifth moved four dopants' energies at one contact by up to 0.07 eV from the semiconductor's interior and 0.13 eV from the metal's.", "limits": "This is one ordered interface at 0 K, with one dopant atom in each cell. It has no steps, dislocations, vacancies, clusters or second phases, which can dominate a real sample, and nothing tests whether so much of the dopant would dissolve.", "interface": "Calculated figures here are r²SCAN's, unless another method is named. NiGe (MnP type, space group Pnma, with a = 5.31, b = 3.45 and c = 5.80 Å before straining) is laid with its (212) face on Ge(001), and its [−1 0 1] direction along the semiconductor's [1 −1 0]. The semiconductor has r²SCAN's own lattice, and the contact is strained to fit it, by +2.1% along that direction and +1.1% across it, with a shear strain of 2.2%. That leaves it under a mean tension of 3.5 GPa, which a relaxed film lacks. That stress lowers a dopant's energy inside the contact by about 0.11 eV for each 5 Å³ that it adds, and does the opposite for one that shrinks the crystal. This orientation was picked because it fits a small cell, and needn't be the one in which a real film grows. The Ge ends in a plane of 3 Ge (a whole one has 4), with 1 bond between those atoms. The next plane has 1 Ni, and the one over it 4 Ni and 4 Ge. At the interface, 1 Ni lies off the contact's own sites, and is counted with it. The bonds from the semiconductor to the contact, up to 1.2 times the sum of the covalent radii, are 10 Ge–Ni of 2.33 to 2.55 Å and 3 Ge–Ge of 2.63 to 2.83 Å. The slab has 30 Å of the semiconductor under 17 Å of the contact. The contact's far face is held on the strained crystal's sites, and is bare. Hydrogen closes every bond of the semiconductor's far face. The learned potential PET-MAD searched over where each crystal ends and how the two lie, with single atoms of Ni and Ge added or removed, and r²SCAN relaxed 10 of its lowest structures. The lowest of those was taken. Short anneals with that potential then found no lower arrangement of the same atoms. The search may have missed a lower structure, and kept only abrupt ones, so any mixing or further reaction of the two crystals is left out. The structure wasn't compared with a measured one.", "definitions": "The segregation energy is that of the cell with Ga on the lowest site found at the interface, less that with it on the lowest found in one side's interior, both in place of Ge. It is negative where the dopant prefers the interface, which reaches from about 3.6 Å under the boundary to 3.9 Å over it. The boundary is the height at which Ge, below, meets NiGe. The energies in sites count from that lowest site at the interface. Every cell is neutral and has one dopant, so in an interior too the dopants form a sheet. Its carriers can pass to the other side, 1 to 2 nm away, so that reference isn't a bulk crystal's at a set Fermi level. The shift is the doped cell's barrier for electrons less the clean cell's, from the electrostatic potential at the deep atoms of each side, so that it includes any band bending in the first 1 to 2 nm. The barrier for holes changes by as much the other way. A barrier lies between the Fermi level and a band edge of bulk Ge, and is negative where the Fermi level is in that band. Ga was also tried in place of Ni or as an interstitial, with DFT only where the potential put that near the lowest. Sites that replace different atoms are compared at the chemical potentials that the crystals Ge and NiGe set.", "warnings": ["HSE06 had a coarse k-mesh here, on which other contacts' shifts were up to about 0.1 eV off.", "In r²SCAN the fit leaves NiGe under a mean tension of 3.5 GPa, which can move a misfitting dopant's energy there by tenths of an eV from a relaxed film's.", "Some of these results are doubtful; see the notes after them."], "dopant_density_in_1e14_per_cm2": 1.55, "segregation_energy_eV": {"from the interior of Ge": {"r2SCAN": -0.53, "HSE06": -0.71}, "from the interior of NiGe": {"r2SCAN": -0.17, "HSE06": -0.15}}, "electron_barrier_shift_eV": {"r2SCAN": 0.01, "HSE06": 0.02}, "lowest_site_at_the_interface": {"relaxed_in": "r2SCAN", "place": "the second atomic layer of NiGe", "sort": "in place of Ge", "height_over_the_boundary_A": 1.4, "neighbours": "4 Ni at 2.43 to 2.58 Å and 4 Ge at 2.74 to 2.82 Å", "replaces_atom": 101}, "partition_energy_eV": {"inside NiGe less inside Ge": {"r2SCAN": -0.36, "HSE06": -0.56}}, "barriers_eV": {"r2SCAN": {"clean": {"for electrons": 0.35, "for holes": 0.01}, "doped": {"for electrons": 0.36, "for holes": 0.0}}, "HSE06": {"clean": {"for electrons": 0.61, "for holes": 0.13}, "doped": {"for electrons": 0.63, "for holes": 0.11}}}, "at_a_lower_density_in_r2SCAN": {"dopant_density_in_1e14_per_cm2": 0.78, "segregation_energy_eV": {"from the interior of Ge": -0.49, "from the interior of NiGe": -0.18}, "electron_barrier_shift_eV": 0.01, "neighbours_at_the_interface": "4 Ni at 2.43 to 2.57 Å and 4 Ge at 2.74 to 2.81 Å"}, "sites": [{"relaxed_in": "r2SCAN", "place": "the interior of Ge", "sort": "in place of Ge", "height_over_the_boundary_A": -14.2, "neighbours": "4 Ge at 2.42 to 2.44 Å", "replaces_atom": 51, "counts_as_the_interface": false, "energy_eV": {"r2SCAN": 0.53, "HSE06": 0.71}, "raises_the_upper_ends_levels_against_the_lowers_by_eV": {"r2SCAN": -0.17}}, {"relaxed_in": "r2SCAN", "place": "the seventh atomic layer of Ge", "sort": "in place of Ge", "height_over_the_boundary_A": -8.6, "neighbours": "4 Ge at 2.43 to 2.44 Å", "replaces_atom": 55, "counts_as_the_interface": false, "energy_eV": {"r2SCAN": 0.51}}, {"relaxed_in": "r2SCAN", "place": "the third atomic layer of Ge", "sort": "in place of Ge", "height_over_the_boundary_A": -2.7, "neighbours": "4 Ge at 2.47 to 2.49 Å", "replaces_atom": 84, "counts_as_the_interface": true, "energy_eV": {"r2SCAN": 0.25, "HSE06": 0.32}, "electron_barrier_shift_eV": {"r2SCAN": 0.1, "HSE06": 0.21}}, {"relaxed_in": "r2SCAN", "place": "the second atomic layer of Ge", "sort": "in place of Ge", "height_over_the_boundary_A": -1.5, "neighbours": "3 Ge at 2.45 to 2.87 Å and 2 Ni at 2.45 Å", "replaces_atom": 80, "counts_as_the_interface": true, "energy_eV": {"r2SCAN": 0.08}, "electron_barrier_shift_eV": {"r2SCAN": 0.08}}, {"relaxed_in": "r2SCAN", "place": "the first atomic layer of Ge", "sort": "in place of Ge", "height_over_the_boundary_A": -0.3, "neighbours": "2 Ni at 2.34 to 2.37 Å and 3 Ge at 2.40 to 2.74 Å", "replaces_atom": 95, "counts_as_the_interface": true, "energy_eV": {"r2SCAN": 0.17}, "electron_barrier_shift_eV": {"r2SCAN": -0.01}}, {"relaxed_in": "r2SCAN", "place": "the second atomic layer of NiGe", "sort": "in place of Ge", "height_over_the_boundary_A": 0.9, "neighbours": "4 Ni at 2.30 to 2.59 Å and 1 Ge at 2.75 Å", "replaces_atom": 102, "counts_as_the_interface": true, "energy_eV": {"r2SCAN": 0.05, "HSE06": 0.01}, "electron_barrier_shift_eV": {"r2SCAN": 0.0, "HSE06": 0.02}}, {"relaxed_in": "r2SCAN", "place": "the second atomic layer of NiGe", "sort": "in place of Ge", "height_over_the_boundary_A": 1.4, "neighbours": "4 Ni at 2.43 to 2.58 Å and 4 Ge at 2.74 to 2.82 Å", "replaces_atom": 101, "counts_as_the_interface": true, "energy_eV": {"r2SCAN": 0.0, "HSE06": 0.0}, "electron_barrier_shift_eV": {"r2SCAN": 0.01, "HSE06": 0.02}}, {"relaxed_in": "r2SCAN", "place": "the second atomic layer of NiGe", "sort": "in place of Ge", "height_over_the_boundary_A": 2.0, "neighbours": "6 Ni at 2.38 to 2.57 Å and 1 Ge at 2.64 Å", "replaces_atom": 100, "counts_as_the_interface": true, "energy_eV": {"r2SCAN": 0.07}, "electron_barrier_shift_eV": {"r2SCAN": 0.04}}, {"relaxed_in": "r2SCAN", "place": "the interior of NiGe", "sort": "in place of Ge", "height_over_the_boundary_A": 8.2, "neighbours": "6 Ni at 2.37 to 2.57 Å and 1 Ge at 2.80 Å", "replaces_atom": 134, "counts_as_the_interface": false, "energy_eV": {"r2SCAN": 0.17}}, {"relaxed_in": "r2SCAN", "place": "the interior of NiGe", "sort": "in place of Ge", "height_over_the_boundary_A": 9.3, "neighbours": "6 Ni at 2.40 to 2.53 Å and 1 Ge at 2.79 Å", "replaces_atom": 143, "counts_as_the_interface": false, "energy_eV": {"r2SCAN": 0.17, "HSE06": 0.15}}], "change_in_an_electrons_potential_energy": {"about": "In r²SCAN, with the dopant on that lowest site: the median over the other atoms in slices of 4 Å, against the deep atoms of Ge.", "height_over_the_boundary_A": [-29, -26, -22, -19, -14, -10, -6, -2, 2, 6, 10, 14, 17], "eV": [0.0, 0.0, 0.0, 0.0, 0.0, 0.0, 0.01, 0.01, 0.03, 0.0, -0.01, -0.01, -0.01]}, "structures": {"about": "Cartesian positions in Å, both relaxed in r²SCAN. The doped one has the lowest site at the interface, and began from PET-MAD's relaxed structure. Atoms count from 1.", "cell": [[-8.0261, 0.0, 0.0], [-4.013, -8.0261, 0.0], [0.0, 0.0, 61.3178]], "boundary_z": 37.63, "held_atoms": [1, 2, 8, 9, 15, 16, 22, 23, 29, 30, 31, 32, 33, 34, 35, 36, 161, 164, 165, 169, 170, 171, 172, 173, 174, 175, 176], "clean": ["Ge -8.327 -8.018 7.884", "Ge -7.975 -6.011 9.213", "Ge -1.960 -1.998 10.627", "Ge -6.022 -8.018 12.041", "Ge -8.028 -4.005 13.458", "Ge -8.022 -1.999 14.876", "Ge -6.016 -6.011 16.294", "Ge -4.314 -8.018 7.884", "Ge -3.962 -6.011 9.213", "Ge -5.973 -1.998 10.627", "Ge -10.035 -8.018 12.041", "Ge -4.015 -4.005 13.458", "Ge -4.009 -1.999 14.876", "Ge -10.029 -6.011 16.294", "Ge -4.315 -4.005 7.884", "Ge -3.962 -1.998 9.213", "Ge -9.986 -6.011 10.627", "Ge -2.009 -4.005 12.041", "Ge -8.028 -8.018 13.458", "Ge -8.022 -6.012 14.875", "Ge -2.003 -1.999 16.295", "Ge -8.328 -4.005 7.884", "Ge -7.975 -1.998 9.213", "Ge -5.973 -6.011 10.627", "Ge -6.022 -4.005 12.041", "Ge -4.015 -8.018 13.458", "Ge -4.009 -6.012 14.875", "Ge -6.016 -1.999 16.295", "H -9.834 -8.018 7.622", "H -7.677 -8.018 6.501", "H -11.690 -8.018 6.501", "H -5.821 -8.017 7.622", "H -5.822 -4.005 7.623", "H -3.665 -4.005 6.501", "H -9.835 -4.005 7.624", "H -7.679 -4.005 6.500", "Ge -6.015 -4.005 17.713", "Ge -4.008 -8.018 19.131", "Ge -4.008 -6.013 20.551", "Ge -6.014 -1.999 21.969", "Ge -10.027 -8.019 23.389", "Ge -4.007 -4.003 24.806", "Ge -4.011 -2.003 26.234", "Ge -10.023 -6.007 27.647", "Ge -1.994 -4.003 29.072", "Ge -8.004 -8.020 30.460", "Ge -2.002 -4.006 17.713", "Ge -8.022 -8.018 19.131", "Ge -8.021 -6.012 20.551", "Ge -2.001 -1.997 21.968", "Ge -6.014 -8.020 23.393", "Ge -8.021 -4.004 24.802", "Ge -8.017 -2.002 26.226", "Ge -6.014 -6.004 27.632", "Ge -6.019 -4.021 29.079", "Ge -4.020 -8.000 30.472", "Ge -6.015 -8.018 17.712", "Ge -8.022 -4.006 19.133", "Ge -8.021 -1.998 20.549", "Ge -6.015 -6.014 21.972", "Ge -6.013 -4.005 23.386", "Ge -4.005 -8.019 24.811", "Ge -4.002 -6.007 26.223", "Ge -6.019 -2.006 27.660", "Ge -10.029 -8.014 29.065", "Ge -4.002 -4.009 30.489", "Ge -10.028 -8.018 17.712", "Ge -4.009 -4.006 19.133", "Ge -4.008 -1.998 20.549", "Ge -10.028 -6.012 21.971", "Ge -2.002 -4.002 23.385", "Ge -8.023 -8.022 24.812", "Ge -8.023 -6.008 26.220", "Ge -1.996 -2.002 27.644", "Ge -6.009 -8.009 29.038", "Ge -8.023 -4.017 30.513", "Ge -8.034 -6.051 31.919", "Ge -1.992 -2.015 33.305", "Ge -2.011 0.002 34.707", "Ge -7.992 -3.668 36.175", "Ge -8.164 -0.377 36.301", "Ge -4.005 -6.008 31.919", "Ge -6.003 -1.899 33.290", "Ge -6.072 -0.025 34.925", "Ge -4.024 -4.022 35.978", "Ge -3.429 -2.050 37.419", "Ge -3.994 -1.988 31.882", "Ge -10.035 -6.097 33.370", "Ge -9.957 -4.063 34.710", "Ge -7.950 -7.972 36.207", "Ge -7.044 -6.281 37.838", "Ge -8.019 -1.973 31.887", "Ge -6.021 -5.994 33.326", "Ge -6.053 -3.903 34.651", "Ge -4.537 -5.991 37.373", "Ni -3.204 -5.627 39.341", "Ni -7.289 -4.038 38.423", "Ni -4.328 -7.911 38.760", "Ni -4.584 -1.475 39.584", "Ge -2.176 -1.241 39.582", "Ge -4.894 -3.820 39.074", "Ge -9.565 -4.264 38.578", "Ge -6.861 -1.760 38.917", "Ni -7.002 -0.674 40.966", "Ni -7.122 -7.166 40.094", "Ni -8.598 -2.871 40.408", "Ni -4.529 -4.414 41.367", "Ge -10.191 -4.484 41.231", "Ge -4.729 -6.772 40.774", "Ge -9.454 -7.114 40.092", "Ge -6.961 -4.830 40.625", "Ni -6.887 -3.663 42.636", "Ni -2.888 -2.164 41.725", "Ni -8.452 -5.973 42.143", "Ni -4.403 -7.430 43.036", "Ge -10.069 -7.528 42.881", "Ge -8.555 -1.749 42.454", "Ge -5.249 -2.107 41.848", "Ge -6.780 -7.850 42.342", "Ni -2.790 -5.189 43.443", "Ge -5.151 -5.120 43.577", "Ni -8.927 -2.122 37.745", "Ni -6.776 -6.695 44.350", "Ni -4.292 -0.951 43.841", "Ni -8.276 -2.455 44.701", "Ge -5.925 -2.504 44.584", "Ge -8.430 -4.795 44.142", "Ge -2.634 -2.848 44.004", "Ni -2.655 -1.679 46.018", "Ni -6.696 -0.182 45.124", "Ni -4.187 -3.954 45.522", "Ni -8.161 -5.463 46.401", "Ge -5.807 -5.525 46.289", "Ge -8.330 -7.805 45.856", "Ge -1.021 -0.128 45.258", "Ge -10.541 -5.875 45.690", "Ni -2.521 -4.713 47.698", "Ni -6.574 -3.202 46.813", "Ni -4.065 -6.998 47.196", "Ni -4.039 -0.470 48.115", "Ge -1.688 -0.535 47.999", "Ge -4.190 -2.807 47.545", "Ge -8.928 -3.136 46.936", "Ge -6.416 -0.868 47.391", "Ni -10.414 -7.730 49.405", "Ni -6.454 -6.233 48.504", "Ni -7.957 -1.975 48.898", "Ni -3.908 -3.528 49.793", "Ge -9.568 -3.552 49.637", "Ge -4.073 -5.838 49.193", "Ge -8.797 -6.158 48.640", "Ge -6.293 -3.890 49.076", "Ni -6.317 -2.745 51.091", "Ni -2.323 -1.271 50.255", "Ni -7.833 -4.985 50.593", "Ni -3.788 -6.484 51.423", "Ge -9.451 -6.551 51.407", "Ge -7.968 -0.801 50.918", "Ge -4.679 -1.190 50.347", "Ge -6.164 -6.933 50.762", "Ni -6.199 -5.740 52.740", "Ni -2.194 -4.256 51.807", "Ni -7.706 -8.019 52.254", "Ni -7.701 -1.494 53.126", "Ge -5.348 -1.563 53.013", "Ge -7.874 -3.815 52.664", "Ge -4.553 -4.171 52.068", "Ge -1.996 -1.959 52.549", "Ni -2.071 -0.742 54.432", "Ni -10.135 -7.265 53.550", "Ni -3.611 -3.020 53.935", "Ni -7.586 -4.522 54.818", "Ge -5.234 -4.591 54.704", "Ge -7.746 -6.860 54.256", "Ge -4.461 -7.197 53.663", "Ge -9.975 -4.928 54.111"], "doped": ["Ge -8.327 -8.018 7.860", "Ge -7.975 -6.011 9.189", "Ge -1.960 -1.997 10.604", "Ge -6.024 -8.016 12.019", "Ge -8.031 -4.002 13.438", "Ge -8.026 -1.995 14.857", "Ge -6.020 -6.007 16.276", "Ge -4.314 -8.018 7.860", "Ge -3.962 -6.011 9.190", "Ge -5.973 -1.997 10.604", "Ge -10.037 -8.016 12.019", "Ge -4.018 -4.002 13.437", "Ge -4.013 -1.995 14.856", "Ge -10.033 -6.007 16.276", "Ge -4.315 -4.005 7.860", "Ge -3.962 -1.998 9.190", "Ge -9.986 -6.010 10.604", "Ge -2.011 -4.003 12.019", "Ge -8.031 -8.015 13.438", "Ge -8.026 -6.008 14.856", "Ge -2.007 -1.994 16.277", "Ge -8.328 -4.005 7.860", "Ge -7.975 -1.998 9.189", "Ge -5.973 -6.010 10.604", "Ge -6.024 -4.003 12.019", "Ge -4.018 -8.015 13.438", "Ge -4.013 -6.008 14.856", "Ge -6.020 -1.994 16.277", "H -9.834 -8.018 7.598", "H -7.677 -8.018 6.477", "H -11.690 -8.018 6.477", "H -5.821 -8.017 7.598", "H -5.822 -4.005 7.599", "H -3.665 -4.005 6.477", "H -9.835 -4.005 7.600", "H -7.679 -4.004 6.476", "Ge -6.021 -4.000 17.696", "Ge -4.014 -8.012 19.116", "Ge -4.015 -6.007 20.537", "Ge -6.022 -1.991 21.956", "Ge -10.036 -8.011 23.377", "Ge -4.017 -3.993 24.795", "Ge -4.022 -1.993 26.225", "Ge -10.036 -5.997 27.640", "Ge -2.007 -3.992 29.066", "Ge -8.021 -8.007 30.455", "Ge -2.008 -4.001 17.696", "Ge -8.028 -8.012 19.116", "Ge -8.028 -6.006 20.537", "Ge -2.009 -1.989 21.956", "Ge -6.023 -8.012 23.381", "Ge -8.031 -3.995 24.792", "Ge -8.028 -1.993 26.218", "Ge -6.026 -5.994 27.624", "Ge -6.032 -4.010 29.073", "Ge -4.035 -7.990 30.468", "Ge -6.021 -8.013 17.696", "Ge -8.028 -4.000 19.117", "Ge -8.028 -1.992 20.535", "Ge -6.022 -6.006 21.959", "Ge -6.023 -3.997 23.374", "Ge -4.014 -8.010 24.801", "Ge -4.014 -5.998 26.214", "Ge -6.030 -1.996 27.652", "Ge -10.044 -8.004 29.058", "Ge -4.016 -3.998 30.483", "Ge -10.034 -8.013 17.695", "Ge -4.015 -4.000 19.118", "Ge -4.015 -1.991 20.535", "Ge -10.035 -6.004 21.958", "Ge -2.011 -3.994 23.374", "Ge -8.032 -8.013 24.802", "Ge -8.034 -5.999 26.212", "Ge -2.008 -1.992 27.637", "Ge -6.024 -7.998 29.033", "Ge -8.036 -4.005 30.508", "Ge -8.052 -6.038 31.917", "Ge -2.013 -2.000 33.300", "Ge -2.019 0.015 34.704", "Ge -8.024 -3.643 36.159", "Ge -8.180 -0.365 36.303", "Ge -4.021 -5.997 31.914", "Ge -6.018 -1.887 33.290", "Ge -6.086 -0.010 34.926", "Ge -4.053 -4.015 35.989", "Ge -3.461 -2.032 37.426", "Ge -4.012 -1.976 31.876", "Ge -10.054 -6.084 33.368", "Ge -9.990 -4.046 34.707", "Ge -7.955 -7.961 36.203", "Ge -7.060 -6.283 37.862", "Ge -8.035 -1.962 31.886", "Ge -6.037 -5.982 33.322", "Ge -6.075 -3.893 34.651", "Ge -4.545 -5.964 37.415", "Ni -3.189 -5.649 39.354", "Ni -7.335 -4.048 38.395", "Ni -4.298 -7.926 38.749", "Ni -4.607 -1.407 39.593", "Ge -2.183 -1.236 39.573", "Ga -4.860 -3.794 39.060", "Ge -9.602 -4.258 38.568", "Ge -6.858 -1.805 38.923", "Ni -6.981 -0.682 40.956", "Ni -7.113 -7.170 40.107", "Ni -8.605 -2.877 40.404", "Ni -4.526 -4.432 41.378", "Ge -10.192 -4.489 41.227", "Ge -4.724 -6.775 40.762", "Ge -9.443 -7.101 40.095", "Ge -6.937 -4.824 40.599", "Ni -6.873 -3.673 42.627", "Ni -2.879 -2.162 41.715", "Ni -8.435 -5.962 42.137", "Ni -4.380 -7.438 43.028", "Ge -10.047 -7.533 42.879", "Ge -8.539 -1.756 42.446", "Ge -5.232 -2.120 41.834", "Ge -6.769 -7.850 42.347", "Ni -2.769 -5.197 43.448", "Ge -5.135 -5.129 43.573", "Ni -8.949 -2.115 37.745", "Ni -6.767 -6.694 44.351", "Ni -4.279 -0.958 43.839", "Ni -8.269 -2.458 44.698", "Ge -5.917 -2.508 44.574", "Ge -8.417 -4.797 44.141", "Ge -2.622 -2.853 43.995", "Ni -2.643 -1.690 46.015", "Ni -6.686 -0.190 45.124", "Ni -4.175 -3.956 45.515", "Ni -8.149 -5.471 46.402", "Ge -5.795 -5.527 46.287", "Ge -8.319 -7.812 45.853", "Ge -1.011 -0.132 45.250", "Ge -10.530 -5.882 45.691", "Ni -2.513 -4.717 47.696", "Ni -6.565 -3.205 46.809", "Ni -4.056 -7.005 47.193", "Ni -4.028 -0.474 48.113", "Ge -1.679 -0.541 47.995", "Ge -4.182 -2.812 47.541", "Ge -8.918 -3.143 46.934", "Ge -6.405 -0.873 47.391", "Ni -10.408 -7.733 49.404", "Ni -6.444 -6.240 48.503", "Ni -7.949 -1.980 48.896", "Ni -3.903 -3.531 49.792", "Ge -9.563 -3.555 49.636", "Ge -4.065 -5.842 49.189", "Ge -8.788 -6.162 48.639", "Ge -6.287 -3.895 49.073", "Ni -6.311 -2.748 51.088", "Ni -2.319 -1.273 50.252", "Ni -7.829 -4.986 50.593", "Ni -3.785 -6.485 51.423", "Ge -9.447 -6.553 51.405", "Ge -7.964 -0.803 50.917", "Ge -4.674 -1.192 50.346", "Ge -6.158 -6.936 50.763", "Ni -6.199 -5.740 52.740", "Ni -2.191 -4.257 51.808", "Ni -7.704 -8.021 52.254", "Ni -7.701 -1.494 53.126", "Ge -5.348 -1.563 53.013", "Ge -7.871 -3.814 52.664", "Ge -4.550 -4.173 52.068", "Ge -1.995 -1.959 52.548", "Ni -2.071 -0.742 54.432", "Ni -10.135 -7.265 53.550", "Ni -3.611 -3.020 53.936", "Ni -7.586 -4.522 54.818", "Ge -5.234 -4.591 54.704", "Ge -7.746 -6.860 54.256", "Ge -4.461 -7.197 53.663", "Ge -9.975 -4.928 54.112"]}, "notes_on_the_results": {"warnings": ["In r²SCAN the Fermi level of the clean and doped cells lies at or past a band edge of Ge. Carriers then limit the shift, which depends on the method's gap and the slab's thickness."]}, "run_times": ["r²SCAN relaxation in our DFT code, 27 runs (176 to 177 atoms): 588 to 1,859 s each on 16 vCPUs (AMD EPYC).", "search of the dopant's sites with the learned potential PET-MAD (176 atoms): 621 s on 16 vCPUs (Intel Xeon).", "r²SCAN single point in our DFT code, 14 runs (2 to 176 atoms): 5 to 401 s each on 16 vCPUs (AMD EPYC).", "r²SCAN single point in our DFT code, 18 runs (176 to 352 atoms): 300 to 1,462 s each on 32 vCPUs (AMD EPYC).", "HSE06 single point in our DFT code, 12 runs (176 atoms): 441 to 1,133 s each on 32 vCPUs (AMD EPYC).", "r²SCAN relaxation in our DFT code, 4 runs (352 atoms): 831 to 2,607 s each on 60 vCPUs (AMD EPYC, Intel Xeon).", "r²SCAN band edges of a bulk crystal in our DFT code, 2 runs (2 atoms): 6 to 7 s each on 16 vCPUs (AMD EPYC).", "HSE06 band edges of a bulk crystal in our DFT code (2 atoms): 9 s on 16 vCPUs (AMD EPYC)."]}